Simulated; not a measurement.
{"formula": "BiGa2Al(BO3)4", "space_group": "C2", "property": "dielectric response", "method": {"name": "r²SCAN perturbation theory, at 0 K", "program": "dft", "known_error": "In our tests of r²SCAN on salts of Pb or Bi, without spin–orbit coupling, the static permittivity was typically 17% from the measured one and up to 68% (12 crystals), and no electronic permittivity under 10 was compared with a measurement."}, "notes": ["r²SCAN can greatly overstate the polar distortion of a salt of Pb or Bi, and the frequencies and the static permittivity may then be well off.", "The indices and the reflectance, at normal incidence, hold well below the gap and above the vibrations, and the polarisability is by Clausius and Mossotti's relation. A single permittivity is a mean over directions, and the single index and the reflectance follow from the mean electronic permittivity. The principal indices are listed lowest first, and the birefringence is their spread.", "Tensors have x along a and y in the plane of a and b, and a Born tensor is that of the atom at its site's listed position, with a row for each direction of the field. An element's sites are numbered in the structure's order.", "The listed frequencies are harmonic, at Γ and transverse, with each degenerate set given once. Stability away from Γ wasn't calculated.", "The static permittivity is for a cell that keeps its shape, so it leaves out any part from a piezoelectric strain.", "The remaining notes are on the crystal's structure and ground state.", "With spin–orbit coupling a gap in r²SCAN is usually too narrow, so it needn't be nearer the real one than the gap without."], "structure": {"cell": {"a": 7.351, "b": 9.45, "c": 6.007, "beta": 113.42}, "sites": [["Bi", "2a", 0, -0.0005, 0], ["Ga", "4c", 0.2248, 0.2219, 0.5557], ["Al", "2a", 0, 0.554, 0], ["B", "2b", 0, 0.4998, 0.5], ["B", "2b", 0, 0.9442, 0.5], ["B", "4c", 0.222, 0.2776, 0.0556], ["O", "2b", 0, 0.0896, 0.5], ["O", "2b", 0, 0.3535, 0.5], ["O", "4c", 0.0672, 0.5717, 0.3461], ["O", "4c", 0.0919, 0.8763, 0.3731], ["O", "4c", 0.1719, 0.2013, 0.2169], ["O", "4c", 0.1975, 0.421, 0.0286], ["O", "4c", 0.1999, 0.7031, 0.0842]], "relaxed_in": "r²SCAN", "starting_structure": "a calculated one from the Materials Project"}, "values": {"static_permittivity": 13.0, "electronic_permittivity": 3.63, "ionic_permittivity": 9.33, "refractive_index": 1.9, "principal_refractive_indices": [1.84, 1.933, 1.938], "birefringence": 0.098, "reflectance_below_the_gap": 0.097, "electronic_polarisability_Å3_per_formula_unit": 21.3, "static_permittivity_tensor": [[13.5, 0, 1.5], [0, 11.9, 0], [1.5, 0, 13.5]], "electronic_permittivity_tensor": [[3.58, 0, -0.17], [0, 3.76, 0], [-0.17, 0, 3.54]], "born_charges_e": [{"site": "Bi", "mean": 4.57, "tensor": [[4.47, 0, 0.11], [0, 4.61, 0], [0.08, 0, 4.64]]}, {"site": "Ga", "mean": 3.48, "tensor": [[3.38, 0.01, 0.03], [0.06, 3.49, 0.24], [0.07, 0.18, 3.56]]}, {"site": "Al", "mean": 3.32, "tensor": [[3.57, 0, 0.06], [0, 3.2, 0], [-0.04, 0, 3.2]]}, {"site": "B1", "mean": 2.33, "tensor": [[2.02, 0, -1.08], [0, 3.08, 0], [-0.87, 0, 1.88]]}, {"site": "B2", "mean": 2.24, "tensor": [[2.25, 0, -1.08], [0, 2.42, 0], [-1.5, 0, 2.05]]}, {"site": "B3", "mean": 2.23, "tensor": [[1.91, 0.57, -0.93], [0.18, 3.09, -0.52], [-0.77, -0.13, 1.68]]}, {"site": "O1", "mean": -1.92, "tensor": [[-1.7, 0, 0.12], [0, -2.61, 0], [0.17, 0, -1.45]]}, {"site": "O2", "mean": -1.92, "tensor": [[-1.69, 0, -0.11], [0, -2.88, 0], [-0.03, 0, -1.18]]}, {"site": "O3", "mean": -1.89, "tensor": [[-1.91, -0.57, 0.52], [-0.63, -1.79, 0.23], [0.42, 0.24, -1.97]]}, {"site": "O4", "mean": -2.1, "tensor": [[-1.89, 0.56, 0.47], [0.58, -1.89, 0.37], [0.62, 0.28, -2.52]]}, {"site": "O5", "mean": -2.1, "tensor": [[-1.65, -0.77, 0.4], [-0.75, -2.32, -0.09], [0.23, -0.21, -2.33]]}, {"site": "O6", "mean": -2.05, "tensor": [[-2.46, -0.34, 0.04], [-0.08, -2.6, 0.22], [0.04, 0.1, -1.09]]}, {"site": "O7", "mean": -1.89, "tensor": [[-1.85, -0.25, 0.46], [-0.28, -1.9, 0.15], [0.49, 0.22, -1.91]]}], "infrared_active_frequencies_cm-1": [57, 88, 93, 142, 171, 173, 188, 203, 207, 213, 220, 230, 238, 263, 265, 280, 291, 294, 322, 338, 356, 357, 375, 393, 401, 410, 420, 431, 437, 443, 474, 485, 511, 589, 593, 642, 643, 648, 650, 680, 680, 683, 736, 737, 763, 950, 972, 984, 1009, 1223, 1226, 1254, 1263, 1283, 1295, 1314, 1335], "permittivity_that_each_adds": [0.97, 0.68, 0.76, 1.09, 0.01, 0.0, 0.15, 0.01, 0.03, 0.03, 0.66, 0.29, 0.14, 0.1, 0.32, 0.69, 0.11, 0.14, 0.07, 0.33, 0.37, 0.16, 0.01, 0.06, 0.17, 0.11, 0.21, 0.17, 0.28, 0.13, 0.03, 0.06, 0.03, 0.0, 0.0, 0.0, 0.0, 0.0, 0.0, 0.22, 0.01, 0.05, 0.02, 0.02, 0.04, 0.0, 0.01, 0.01, 0.0, 0.14, 0.12, 0.03, 0.01, 0.05, 0.0, 0.11, 0.11], "other_optical_frequencies_cm-1": [], "highest_polar_longitudinal_frequency_cm-1": 1441}, "ground_state": {"method": "r²SCAN", "program": "dft", "energy_above_hull_meV_per_atom": 8, "magnetic_order": "none"}, "notes_on_the_results": {"notes": ["Of the 9.33 that the ions add to the mean permittivity, 1.09 comes from the vibration at 142 cm⁻¹ (kinetic energy 61% O, 20% Bi and 13% Ga), 0.97 from that at 57 cm⁻¹ (42% Bi, 39% O and 14% Ga) and 0.76 from that at 93 cm⁻¹ (56% Bi, 22% O and 15% Ga). The polar vibrations' mean frequency, weighted by what each adds and taken over inverse squares, is 126 cm⁻¹.", "The lowest optical vibration's kinetic energy is 42% Bi, 39% O and 14% Ga, and the highest one's 72% B and 28% O.", "The remaining notes are on the crystal's structure and ground state.", "Without spin–orbit coupling, a wide gap in r²SCAN of an oxide of Bi is typically within about 10% of the measured edge of absorption."]}, "run_times": {"this_property": ["r²SCAN DFPT Γ-point phonons, permittivity and Born charges with their ground state (20 atoms, 45 k-points, further k-points of its own for the field's response): 74 s on 16 vCPUs (Intel Xeon)."]}}